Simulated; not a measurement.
{"formula": "RhCuZn3", "space_group": "Cmcm", "property": "relaxed structure and formation energy", "method": {"name": "r²SCAN", "program": "dft", "known_error": "On alloys and other crystals with few anions or none in our tests, it missed measured formation enthalpies by 0.05 eV per atom and volumes by 1.5% on average. Its competing phases and elements may have used any of our builds. Put on one zero, their energies agreed within 0.13 meV per atom in nine of ten, but about one magnetic run in fifty ended in another state."}, "notes": ["A learned potential took the relaxation's first steps, and DFT finished it. No distortion of lower symmetry was looked for, except any that an order of spins or orbitals brings, so the crystal may be unstable against one.", "The hull is built from a list of measured and predicted phases of these elements, in the same method. Most of those were relaxed by a learned potential and then loosely by DFT, which in a few left the potential's cell as it was.", "In our tests the cohesive energies of 22 transition metals missed by 0.4 eV per atom on average, and a compound carries its elements' errors in proportion.", "The states at the Fermi level are averaged over about 0.1 eV.", "A label such as Zn1 counts that element's sites, in the structure's order.", "The formation energy is relative to fcc Rh, fcc Cu and hcp Zn.", "Our list of phases has no other structure of this formula, so none was compared."], "values": {"formation_energy_eV_per_atom": -0.259, "energy_above_hull_meV_per_atom": 62, "cohesive_energy_eV_per_atom": 3.01, "band_gap_eV": 0.0, "states_at_fermi_level_per_eV_per_atom": 0.25, "unenhanced_sommerfeld_coefficient_mJ_per_K2_per_mol_of_atoms": 0.6, "density_g_per_cm3": 9.13, "volume_Å3_per_atom": 13.19, "magnetic_order": "none", "dimensions_of_bonding": 3, "is_polar": false, "nearest_neighbours_Å": {"Rh–Zn": 2.56, "Cu–Zn": 2.57}, "neighbours": {"Rh": "8 Zn at 2.56 to 2.62 Å and 4 Cu at 2.73 Å [cuboctahedron]", "Cu": "8 Zn (4 at 2.57, 2 at 2.60 and 2 at 2.63 Å) and 4 Rh at 2.73 Å [cuboctahedron]", "Zn1": "2 Rh at 2.56 Å, 2 Cu at 2.60 Å and 8 Zn (6 at 2.73 and 2 at 2.75 Å) [cuboctahedron]", "Zn2": "4 Cu at 2.57 Å, 4 Rh (2 at 2.61 and 2 at 2.62 Å) and 4 Zn at 2.73 Å [cuboctahedron]", "Zn3": "2 Rh at 2.58 Å, 2 Cu at 2.63 Å and 8 Zn (2 at 2.70 and 6 at 2.73 Å) [cuboctahedron]"}, "shortest_distances_of_other_pairs_Å": {"Rh–Rh": 3.85, "Cu–Cu": 3.85}, "lowest_mixture_of_other_formulas": [{"formula": "RhCuZn2", "space_group": "P4/mmm", "share_of_atoms": 0.492, "formation_energy_eV_per_atom": -0.36, "structure_is_from": "OQMD"}, {"formula": "RhZn3", "space_group": "I4/mmm", "share_of_atoms": 0.308, "formation_energy_eV_per_atom": -0.386, "structure_is_from": "Alexandria"}, {"formula": "Cu5Zn8", "space_group": "I-43m", "share_of_atoms": 0.2, "formation_energy_eV_per_atom": -0.126, "structure_is_from": "the Materials Project"}], "energy_above_that_mixture_meV_per_atom": 62}, "structure": {"cell": {"a": 3.868, "b": 17.727, "c": 3.849}, "sites": [["Rh", "4c", 0, 0.1505, 0.25], ["Cu", "4c", 0, 0.3461, 0.25], ["Zn", "4c", 0, 0.5556, 0.25], ["Zn", "4c", 0, 0.7504, 0.25], ["Zn", "4c", 0, 0.9467, 0.25]], "relaxed_in": "r²SCAN", "before_relaxation": {"source": "a calculated one from the Alexandria database", "space_group": "Cmcm", "cell": {"a": 3.95, "b": 17.823, "c": 3.92}, "sites": [["Rh", "4c", 0, 0.1507, 0.25], ["Cu", "4c", 0, 0.3463, 0.25], ["Zn", "4c", 0, 0.5553, 0.25], ["Zn", "4c", 0, 0.7504, 0.25], ["Zn", "4c", 0, 0.9468, 0.25]]}}, "notes_on_the_results": {"notes": ["No lower state came from starting with parallel spins."]}, "run_times": {"relaxation_and_ground_state": ["The learned potential PET-MAD, first guess at the structure, which DFT may not use (10 atoms): 12 s on 4 vCPUs (Intel Xeon).", "r²SCAN single point, 5 runs (10 atoms): from 10 s (270 k-points, light settings) to 33 s (720 k-points) on 4 vCPUs (AMD EPYC), summing to 93 s.", "r²SCAN relaxation, 2 runs (10 atoms): 14 s (320 k-points, 6 steps) and 21 s (720 k-points, 5 steps) on 16 vCPUs (AMD EPYC).", "r²SCAN single point with band energies (10 atoms, 360 k-points, bands at 282 k-points): 12 s on 16 vCPUs (AMD EPYC).", "Together these used 20 vCPU-minutes."]}}